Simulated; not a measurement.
{"formula": "FrAuThTe3", "space_group": "Cmcm", "property": "electric field gradients and quadrupole couplings", "method": {"name": "r²SCAN+rVV10", "program": "dft", "known_error": "These runs use's own PAW data, which differ from the ground state's."}, "notes": ["The gradients are for atoms at rest. Vzz is the tensor's principal value of largest size. A coupling is the size of eQVzz/h, for the isotope's tabulated quadrupole moment Q (Stone, IAEA, INDC(NDS)-0833, 2021). A site's number counts its element's sites in the structure's order.", "Spin–orbit coupling is left out, which can move the gradients at and beside Au, Th and Te. In our tests it moved some heavy elements' by next to nothing, and Bi's in Bi₂Se₃ by over half.", "We haven't compared a gradient at Fr and Th with measurement, so the known error doesn't cover it.", "The remaining notes are on the crystal's structure and ground state.", "Nearly all the compounds of Fr from which the hull is built are copies of like elements' compounds, so a missing competing phase is likelier than usual.", "The gap in r²SCAN+rVV10 is typically 20 to 30% too narrow, by our tests."], "caution": "Some of these results are doubtful; see the notes after them.", "values": {"sites": {"Fr": {"Vzz_1e21_V_per_m2": 9.97, "asymmetry": 0.53}, "Au": {"Vzz_1e21_V_per_m2": -3.6, "asymmetry": 0.01, "Vzz_axis": "along c", "isotope": "197Au", "quadrupole_coupling_size_MHz": 47.6, "highest_NQR_line_MHz": 23.8}, "Th": {"Vzz_1e21_V_per_m2": 9.29, "asymmetry": 0.45, "isotope": "229Th", "quadrupole_coupling_size_MHz": 699, "highest_NQR_line_MHz": 202}, "Te1": {"Vzz_1e21_V_per_m2": -20.7, "asymmetry": 0.91}, "Te2": {"Vzz_1e21_V_per_m2": 27.1, "asymmetry": 0.04}}}, "structure": {"cell": {"a": 4.481, "b": 17.152, "c": 11.588}, "sites": [["Fr", "4c", 0, 0.2517, 0.25], ["Au", "4c", 0, 0.5344, 0.25], ["Th", "4a", 0, 0, 0], ["Te", "4c", 0, 0.9344, 0.25], ["Te", "8f", 0, 0.3758, 0.5513]], "relaxed_in": "r²SCAN+rVV10", "starting_structure": "a guess, made by putting other elements into another crystal's structure, with its cell estimated from like compounds, by learned potentials and a fit to DFT's volumes"}, "ground_state": {"method": "r²SCAN+rVV10", "program": "dft", "energy_above_hull_meV_per_atom": 0, "magnetic_order": "none"}, "notes_on_the_results": {"notes": ["By Löwdin's projections in the DFT code, Au's d orbitals hold 9.75 electrons, and dxy + dx²−y² − (dxz + dyz)/2 − dz² is +0.05, with z along the axis of Vzz. These counts move charge from anions to cations, so they compare only between sites with like neighbours, and to about 0.03 electron. A positive imbalance makes Vzz more positive, but uneven p orbitals, which aren't counted, often outweigh it.", "The gradient at Au is less sure than the known error says. Those of linear gold(I) were 11 to 38% too small, and those of square-planar gold(III) up to 1.9 mm/s off, most of all where the measured one is near zero.", "Where the asymmetry is near 1, Vzz's sign and axis say little."]}, "run_times": {"this_property": ["r²SCAN+rVV10 single point with electric field gradients (12 atoms, 120 k-points): 76 s on 4 vCPUs (Intel Xeon).", "r²SCAN+rVV10 single point (12 atoms, 120 k-points): 28 s on 16 vCPUs (Intel Xeon).", "Together these used 13 vCPU-minutes."]}}